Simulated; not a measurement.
{"step": "ScI3* + AlH2* → AlH2I* + ScI2*", "face": "Al₃Sc(111)", "about": "Part of a network of reactions for the thermal atomic layer deposition of Al3Sc on itself. The slab was cut from the crystal at rev-vdW-DF2's lattice (a = 4.094 Å), and is 7.3 Å thick, with its lowest 50% of atoms held and Al and Sc outermost. In rev-vdW-DF2 it had the lowest surface energy of 9 endings of 5 low-index faces that aren't polar, each in its smallest cell, at chemical potentials midway between those of the film's equilibria with its two neighbouring solids. In rev-vdW-DF2's tests of this slab with Cl, CO and an adatom, a finer k-mesh than the energies' moved an energy of adsorption by up to 0.03 eV (2.3%), a wider cell (where the site was the same) by 0.04 eV (2.8%), and more held layers by 0.11 eV (7.6%), where the percentages are of those energies' mean size.", "method": "Plane-wave PAW DFT in our DFT code. rev-vdW-DF2 made the structures and vibrations, from starts that learned potentials proposed, and r²SCAN+rVV10, optB88-vdW and RPBE are single points on those structures. optB88-vdW is close kin to rev-vdW-DF2, so their agreement shows little, and RPBE has no dispersion, so it binds large fragments too weakly. A star marks what is adsorbed. Each fragment is alone in its cell on a clean face, where a film that grows is crowded and rough. Energies are electronic, with no zero-point energy unless they say so. The slab is Al48Sc16, with its lowest 32 atoms held, in a cell of 1.16 nm² by 25 Å, with a dipole correction. Its k-mesh is 2×2 shifted for structures and 3×3 shifted for energies, which are extrapolated from a Gaussian smearing of 0.2 eV. Each energy had a search for lower electronic states. rev-vdW-DF2's also tested for a magnet, and the other methods have spin only where it found one. Wavenumbers are with the slab held still, so by the reduced mass the stretch of a bond to one of its atoms is too low, by up to about half where that atom is much the lighter. Reactants and products are each at their lowest found, and apart, from runs that aren't among those timed here. For a metal complex that any cycle doses, a whole silane, H2, O2, O3 and N2O, that is only among the forms in which it lands from the gas. Atoms count as bonded within 1.22 times the sum of their covalent radii plus 0.1 Å, and hollows of different stacking aren't told apart.", "search": "The learned potential PET-MAD began 18 scans and 40 guesses with the bonds half made, and refined the lowest, which it also tried at 24 other places. Another learned potential climbed from 32 copies of the lowest tops. DFT tried 3 of the lowest paths, and a lower one may exist. Moves between sites and conformers are taken to be faster than the step. One calculator jumped between all these structures, which is the likely cause of any warning on its trajectory's energy.", "known_errors": ["Against 15 barriers of small molecules on Ru, Rh, Ir and NiAl, derived from measurements (three are those of functionals that match molecular beams, one of them RPBE), the mean absolute error was 0.41 eV (46% of the mean size) in rev-vdW-DF2, 0.50 (55%) in r²SCAN+rVV10, 0.35 (39%) in optB88-vdW and 0.16 (18%) in RPBE. On average rev-vdW-DF2 put the 7 from the gas 0.56 eV (77%) too low, the 5 splittings on the surface 0.29 eV (31%) too low and the 3 recombinations 0.28 eV (22%) too high. In rev-vdW-DF2, 29 differences between them of over 0.2 eV (0.87 on average) were 58% off, and 86% had the right sign. So rev-vdW-DF2 missed our pass mark (0.2 eV and 25%, with differences under 50% off and 85% right in sign). RPBE met it. Trends between faces are barely tested. No measured case had a halogen, a precursor or a large ligand, or was on Mo or a silicide.", "In all 26 whole reactions that were checked against tabulated enthalpies (of metal halides, carbonyls and RuO₄), all four methods put the way from the gaseous precursor to the film too far uphill, by a mean 1.6 to 1.9 eV a molecule (47% to 57% of the mean size). Their spread doesn't show this error, and how it's shared among the steps is unknown.", "A random 162 steps were searched again on PET-MAD alone, about three times as hard and from another seed. In rev-vdW-DF2 its top was over 0.1 eV lower (about 14% of a typical barrier) in 24, and that much higher in 11. Only 10 of the lower ones were converged saddles that lead to the products, and those were at most 0.5 eV lower.", "As a test of the program alone, VASP made r²SCAN+rVV10 single points on the same structures for 1099 steps of smaller fragments without spin. Its barriers differed from our DFT code's by a mean 0.004 eV (0.6% of their mean size), and by at most 0.03."], "outcome": "The top is a saddle that was converged on DFT's forces, with a negative curvature along its mode. DFT relaxations from its two sides gave the structures before and after it. Those could stop at 0.05 eV/Å, so either may be a shelf and no true minimum.", "top_above_the_reactants_eV": {"rev-vdW-DF2": 1.34, "r²SCAN+rVV10": 1.38, "optB88-vdW": 1.34, "RPBE": 1.24, "range": "0.14 eV, 11% of their mean size (0.04 eV without RPBE)"}, "reaction_energy_eV": {"rev-vdW-DF2": 1.09, "r²SCAN+rVV10": 1.07, "optB88-vdW": 1.14, "RPBE": 0.99, "range": "0.15 eV, 14% of their mean size (0.07 eV without RPBE)", "signs": "agree"}, "rates": {"about": "By transition-state theory, at kT/h over the highest in free energy of the top and the two sides, with no tunnelling, diffusion or count of equivalent paths. Where two fragments meet, a constant is per site, and is to be multiplied by both coverages. The adsorbate's atoms vibrate harmonically on a rigid slab, with imaginary modes and those under 50 cm⁻¹ raised to that, which understates the entropy of what is loosely bound.", "°C": [200, 300, 400], "forward": {"rev-vdW-DF2_zero_point_change_to_the_top_eV": -0.01, "rev-vdW-DF2_prefactor_over_the_top_at_300_°C_per_s": "2.1e+12", "log10_rate_constant_per_s": {"rev-vdW-DF2": [-1.8, 0.7, 2.4], "r²SCAN+rVV10": [-2.3, 0.3, 2.1], "optB88-vdW": [-1.8, 0.7, 2.4], "RPBE": [-0.8, 1.5, 3.1], "range": [1.5, 1.2, 1.0], "range_without_RPBE": [0.5, 0.4, 0.3]}}, "backward": {"rev-vdW-DF2_zero_point_change_to_the_top_eV": 0.01, "rev-vdW-DF2_prefactor_over_the_top_at_300_°C_per_s": "1.7e+12", "log10_rate_constant_per_s": {"rev-vdW-DF2": [9.5, 10.0, 10.3], "r²SCAN+rVV10": [8.8, 9.4, 9.8], "optB88-vdW": [10.0, 10.4, 10.7], "RPBE": [9.4, 9.9, 10.3], "range": [1.2, 1.0, 0.9], "range_without_RPBE": [1.2, 1.0, 0.9]}}}, "in_rev-vdW-DF2": {"apart": {"ScI3*": "Sc to 3 Al; I to 1 Sc (×3)", "AlH2*": "Al to 2 Al and 1 Sc; H to 1 Sc", "AlH2I*": "Al to 2 Al and 1 Sc; H to 1 Al and 1 Sc; I to 1 Sc", "ScI2*": "Sc to 3 Al; I to 1 Sc (×2)"}, "along_the_path": {"before": {"eV_against_the_top_on_the_structures_mesh": -1.25, "parting_Sc1–I3_Å": 2.84, "forming_I3–Al5_Å": 4.58, "bonded": "Sc to 3 Al; I to 1 Sc (×3); Al to 2 Al and 1 Sc; H to 1 Sc"}, "top": {"eV_against_the_top_on_the_structures_mesh": 0.0, "parting_Sc1–I3_Å": 4.64, "forming_I3–Al5_Å": 2.54, "bonded": "Sc to 3 Al; I to 1 Sc (×2); Al to 2 Al and 1 Sc; H to 1 Sc"}, "after": {"eV_against_the_top_on_the_structures_mesh": -0.11, "parting_Sc1–I3_Å": 5.72, "forming_I3–Al5_Å": 2.5, "bonded": "Sc to 3 Al; I to 1 Sc (×2); Al to 2 Al and 1 Sc; H to 1 Sc; H to 1 Al"}}, "at_the_top": {"bonds_to_the_slab_Å": {"Sc1–Al(s)": [2.74, 2.9, 2.94], "I2–Sc(s)": [3.03], "I4–Sc(s)": [2.98], "Al5–Al(s)": [2.71, 2.86], "Al5–Sc(s)": [2.83], "H6–Sc(s)": [2.03]}, "own_bonds_Å": {"Sc1–I2": 2.79, "Sc1–I4": 2.8, "I3–Al5": 2.54, "Al5–H6": 1.67, "Al5–H7": 1.65}, "bader_charge_e": -0.35, "bader_charges_e": {"Sc1": 1.37, "I2": -0.62, "I3": -0.72, "I4": -0.61, "Al5": 1.73, "H6": -0.74, "H7": -0.76}, "work_function_eV": {"clean": 4.43, "with_it": 4.7}, "d_band_centre_of_the_bonded_atoms_when_clean_eV": 1.95, "largest_move_of_a_slab_atom_Å": 0.29, "wavenumbers_cm-1": "43i 18 28 38 44 60 62 70 76 135 166 167 214 226 309 393 450 602 1048 1528 1601", "structure_Å": "Sc1 0.00 0.00 2.12; I2 2.17 1.53 2.97; I3 -3.67 -2.13 4.00; I4 0.36 -2.68 2.87; Al5 -4.59 -3.60 2.14; H6 -6.18 -3.22 1.80; H7 -4.48 -5.24 2.31; Al(s) -0.34 1.92 -0.07; Al(s) 1.17 -0.60 -0.29; Al(s) -1.79 -0.60 -0.09; Sc(s) 2.57 1.87 -0.01; Sc(s) -0.27 -3.06 -0.02; Sc(s) -6.08 -3.09 -0.22; Al(s) -3.18 -3.11 -0.12; Al(s) -4.59 -5.61 0.11"}}, "run_times": ["a search for a fragment's poses with the learned potential PET-MAD (68 atoms): 757 s on 16 vCPUs (AMD EPYC).", "a search for a step's saddles with the learned potential PET-MAD (71 atoms): 847 s on 16 vCPUs (AMD EPYC).", "rev-vdW-DF2 search for a saddle and its ends in our DFT code, with the learned potential PET-MAD choosing the steps (71 atoms): 741 s on 16 vCPUs (AMD EPYC).", "rev-vdW-DF2 relaxation of a slab in our DFT code (64 atoms): 17 s on 16 vCPUs (AMD EPYC).", "rev-vdW-DF2 single point on a slab in our DFT code, with a search for lower electronic states, 3 runs (64 to 71 atoms): 14 to 208 s each on 16 vCPUs (AMD EPYC).", "r²SCAN+rVV10 single point on a slab in our DFT code, with a search for lower electronic states, 2 runs (64 to 71 atoms): 59 to 101 s each on 16 vCPUs (AMD EPYC).", "optB88-vdW single point on a slab in our DFT code, with a search for lower electronic states, 2 runs (64 to 71 atoms): 23 to 36 s each on 16 vCPUs (AMD EPYC).", "RPBE single point on a slab in our DFT code, with a search for lower electronic states, 2 runs (64 to 71 atoms): 12 to 25 s each on 16 vCPUs (AMD EPYC).", "searches for saddles and their ends with a learned potential, and not DFT (71 atoms): 29 s on one shared H100.", "rev-vdW-DF2 force constants of an adsorbate by finite differences in our DFT code, 2 runs (71 atoms): 193 to 787 s each on 16 vCPUs (AMD EPYC, Intel Xeon)."]}